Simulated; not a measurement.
{"formula": "C12H14N4", "space_group": "P-1", "property": "infrared spectrum", "method": {"name": "r²SCAN+rVV10, from the harmonic vibrations at Γ and the Born charges, with the response to a field in r²SCAN", "program": "dft", "known_error": "In our tests of r²SCAN on 200 measured infrared and Raman lines of 41 crystals, half of the frequencies were within 1.6% and nine in ten within 7%, soft ones worst, but no intensity was compared with a measurement."}, "notes": ["By symmetry, the optical modes are 45Ag, seen in Raman spectra alone; and 42Au, seen in infrared spectra alone.", "Only a few kinds of bond are examined in naming a mode's motion, so it may also stretch others.", "The lines are at their harmonic, transverse frequencies. Stability away from Γ wasn't calculated. Intensities are areas, averaged over directions and for a mole of the formula as it's written. A relative one has the largest as 100, and is null where symmetry forbids the line. Only the main shares of the kinetic energy are given.", "Harmonic stretches of bonds to H lie several per cent above the real ones.", "The remaining notes are on the crystal's structure and ground state.", "In a crystal of molecules, the gap in r²SCAN+rVV10 was typically 35 to 45% narrower than by G₀W₀ in our tests."], "values": {"infrared_active_lines": 42, "strongest_line_cm-1": 3220, "its_intensity_km_per_mol": 3458, "total_intensity_km_per_mol": 7514, "highest_polar_longitudinal_frequency_cm-1": 3256, "lines": [{"frequency_cm-1": 73, "symmetry": "Ag", "relative_intensity": null, "raman_active": true, "kinetic_energy": "C 57%, N 35%", "motion": "turns C₁₂H₁₄N₄ groups"}, {"frequency_cm-1": 90, "symmetry": "Ag", "relative_intensity": null, "raman_active": true, "kinetic_energy": "C 54%, N 39%", "motion": "turns C₁₂H₁₄N₄ groups"}, {"frequency_cm-1": 119, "symmetry": "Au", "relative_intensity": 0, "raman_active": false, "kinetic_energy": "C 72%", "motion": "bends C₁₂H₁₄N₄ groups"}, {"frequency_cm-1": 136, "symmetry": "Au", "relative_intensity": 0, "raman_active": false, "kinetic_energy": "C 72%", "motion": "bends C₁₂H₁₄N₄ groups"}, {"frequency_cm-1": 140, "symmetry": "Ag", "relative_intensity": null, "raman_active": true, "kinetic_energy": "N 50%, C 33%, H 17%", "motion": "turns C₁₂H₁₄N₄ groups"}, {"frequency_cm-1": 148, "symmetry": "Au", "relative_intensity": 0, "raman_active": false, "kinetic_energy": "N 56%, C 31%", "motion": "bends C₁₂H₁₄N₄ groups"}, {"frequency_cm-1": 197, "symmetry": "Ag", "relative_intensity": null, "raman_active": true, "kinetic_energy": "C 69%, H 18%", "motion": "bends C₁₂H₁₄N₄ groups"}, {"frequency_cm-1": 209, "symmetry": "Ag", "relative_intensity": null, "raman_active": true, "kinetic_energy": "C 66%, H 18%, N 15%", "motion": "bends C₁₂H₁₄N₄ groups"}, {"frequency_cm-1": 216, "symmetry": "Ag", "relative_intensity": null, "raman_active": true, "kinetic_energy": "C 44%, N 30%, H 27%", "motion": "bends C₁₂H₁₄N₄ groups"}, {"frequency_cm-1": 233, "symmetry": "Ag", "relative_intensity": null, "raman_active": true, "kinetic_energy": "C 61%, H 33%", "motion": "bends C₁₂H₁₄N₄ groups"}, {"frequency_cm-1": 233, "symmetry": "Au", "relative_intensity": 0, "raman_active": false, "kinetic_energy": "H 44%, C 29%, N 27%", "motion": "bends C₁₂H₁₄N₄ groups"}, {"frequency_cm-1": 258, "symmetry": "Ag", "relative_intensity": null, "raman_active": true, "kinetic_energy": "C 54%, N 39%", "motion": "bends C₁₂H₁₄N₄ groups"}, {"frequency_cm-1": 262, "symmetry": "Au", "relative_intensity": 1, "raman_active": false, "kinetic_energy": "C 46%, N 34%, H 20%", "motion": "bends C₁₂H₁₄N₄ groups"}, {"frequency_cm-1": 362, "symmetry": "Ag", "relative_intensity": null, "raman_active": true, "kinetic_energy": "C 51%, N 31%, H 17%", "motion": "bends C₁₂H₁₄N₄ groups"}, {"frequency_cm-1": 410, "symmetry": "Au", "relative_intensity": 2, "raman_active": false, "kinetic_energy": "C 51%, N 39%", "motion": "bends C₁₂H₁₄N₄ groups"}, {"frequency_cm-1": 455, "symmetry": "Au", "relative_intensity": 0, "raman_active": false, "kinetic_energy": "C 75%, H 25%", "motion": "bends C₁₂H₁₄N₄ groups"}, {"frequency_cm-1": 473, "symmetry": "Au", "relative_intensity": 0, "raman_active": false, "kinetic_energy": "C 77%", "motion": "bends C₁₂H₁₄N₄ groups"}, {"frequency_cm-1": 480, "symmetry": "Ag", "relative_intensity": null, "raman_active": true, "kinetic_energy": "C 57%, N 27%, H 16%", "motion": "bends C₁₂H₁₄N₄ groups"}, {"frequency_cm-1": 513, "symmetry": "Au", "relative_intensity": 0, "raman_active": false, "kinetic_energy": "C 65%, H 24%", "motion": "bends C₁₂H₁₄N₄ groups"}, {"frequency_cm-1": 648, "symmetry": "Ag", "relative_intensity": null, "raman_active": true, "kinetic_energy": "C 92%", "motion": "bends C₁₂H₁₄N₄ groups"}, {"frequency_cm-1": 684, "symmetry": "Ag", "relative_intensity": null, "raman_active": true, "kinetic_energy": "C 78%", "motion": "bends C₁₂H₁₄N₄ groups"}, {"frequency_cm-1": 690, "symmetry": "Au", "relative_intensity": 7, "raman_active": false, "kinetic_energy": "C 55%, H 27%, N 17%", "motion": "bends C₁₂H₁₄N₄ groups"}, {"frequency_cm-1": 713, "symmetry": "Ag", "relative_intensity": null, "raman_active": true, "kinetic_energy": "C 37%, H 34%, N 29%", "motion": "bends C₁₂H₁₄N₄ groups"}, {"frequency_cm-1": 714, "symmetry": "Au", "relative_intensity": 6, "raman_active": false, "kinetic_energy": "H 41%, C 34%, N 25%", "motion": "bends C₁₂H₁₄N₄ groups"}, {"frequency_cm-1": 741, "symmetry": "Ag", "relative_intensity": null, "raman_active": true, "kinetic_energy": "C 82%", "motion": "bends C₁₂H₁₄N₄ groups"}, {"frequency_cm-1": 775, "symmetry": "Ag", "relative_intensity": null, "raman_active": true, "kinetic_energy": "C 77%, H 22%", "motion": "bends C₁₂H₁₄N₄ groups"}, {"frequency_cm-1": 799, "symmetry": "Au", "relative_intensity": 12, "raman_active": false, "kinetic_energy": "H 58%, C 26%, N 17%", "motion": "bends C₁₂H₁₄N₄ groups"}, {"frequency_cm-1": 810, "symmetry": "Ag", "relative_intensity": null, "raman_active": true, "kinetic_energy": "H 52%, C 31%, N 17%", "motion": "bends C₁₂H₁₄N₄ groups"}, {"frequency_cm-1": 847, "symmetry": "Ag", "relative_intensity": null, "raman_active": true, "kinetic_energy": "H 76%, C 15%", "motion": "bends C₁₂H₁₄N₄ groups"}, {"frequency_cm-1": 853, "symmetry": "Au", "relative_intensity": 1, "raman_active": false, "kinetic_energy": "H 74%, C 16%", "motion": "bends C₁₂H₁₄N₄ groups"}, {"frequency_cm-1": 874, "symmetry": "Au", "relative_intensity": 3, "raman_active": false, "kinetic_energy": "H 52%, C 46%", "motion": "bends C₁₂H₁₄N₄ groups"}, {"frequency_cm-1": 877, "symmetry": "Ag", "relative_intensity": null, "raman_active": true, "kinetic_energy": "H 81%, C 19%", "motion": "bends C₁₂H₁₄N₄ groups"}, {"frequency_cm-1": 919, "symmetry": "Au", "relative_intensity": 2, "raman_active": false, "kinetic_energy": "C 61%, N 23%, H 15%", "motion": "stretches C–C"}, {"frequency_cm-1": 930, "symmetry": "Ag", "relative_intensity": null, "raman_active": true, "kinetic_energy": "C 65%, N 19%, H 16%", "motion": "stretches C–C"}, {"frequency_cm-1": 973, "symmetry": "Ag", "relative_intensity": null, "raman_active": true, "kinetic_energy": "C 69%, N 18%"}, {"frequency_cm-1": 974, "symmetry": "Au", "relative_intensity": 1, "raman_active": false, "kinetic_energy": "C 67%, N 20%"}, {"frequency_cm-1": 987, "symmetry": "Ag", "relative_intensity": null, "raman_active": true, "kinetic_energy": "H 64%, C 29%", "motion": "bends C₁₂H₁₄N₄ groups"}, {"frequency_cm-1": 992, "symmetry": "Au", "relative_intensity": 5, "raman_active": false, "kinetic_energy": "N 48%, C 35%, H 17%", "motion": "stretches C–N"}, {"frequency_cm-1": 999, "symmetry": "Ag", "relative_intensity": null, "raman_active": true, "kinetic_energy": "N 42%, C 33%, H 24%", "motion": "stretches C–N"}, {"frequency_cm-1": 1009, "symmetry": "Au", "relative_intensity": 0, "raman_active": false, "kinetic_energy": "H 71%, C 28%", "motion": "bends C₁₂H₁₄N₄ groups"}, {"frequency_cm-1": 1029, "symmetry": "Au", "relative_intensity": 0, "raman_active": false, "kinetic_energy": "C 62%, H 36%", "motion": "bends C₁₂H₁₄N₄ groups"}, {"frequency_cm-1": 1052, "symmetry": "Ag", "relative_intensity": null, "raman_active": true, "kinetic_energy": "N 37%, C 34%, H 29%", "motion": "stretches C–N"}, {"frequency_cm-1": 1054, "symmetry": "Au", "relative_intensity": 0, "raman_active": false, "kinetic_energy": "C 37%, N 34%, H 29%", "motion": "stretches C–N"}, {"frequency_cm-1": 1104, "symmetry": "Au", "relative_intensity": 0, "raman_active": false, "kinetic_energy": "H 55%, C 38%", "motion": "bends C₁₂H₁₄N₄ groups"}, {"frequency_cm-1": 1104, "symmetry": "Ag", "relative_intensity": null, "raman_active": true, "kinetic_energy": "H 56%, C 37%", "motion": "bends C₁₂H₁₄N₄ groups"}, {"frequency_cm-1": 1126, "symmetry": "Au", "relative_intensity": 0, "raman_active": false, "kinetic_energy": "H 75%, C 25%", "motion": "bends C₁₂H₁₄N₄ groups"}, {"frequency_cm-1": 1140, "symmetry": "Ag", "relative_intensity": null, "raman_active": true, "kinetic_energy": "C 50%, H 26%, N 24%"}, {"frequency_cm-1": 1150, "symmetry": "Au", "relative_intensity": 3, "raman_active": false, "kinetic_energy": "C 47%, H 29%, N 24%"}, {"frequency_cm-1": 1184, "symmetry": "Ag", "relative_intensity": null, "raman_active": true, "kinetic_energy": "H 74%, C 21%", "motion": "bends C₁₂H₁₄N₄ groups"}, {"frequency_cm-1": 1206, "symmetry": "Ag", "relative_intensity": null, "raman_active": true, "kinetic_energy": "H 87%", "motion": "bends C₁₂H₁₄N₄ groups"}, {"frequency_cm-1": 1218, "symmetry": "Au", "relative_intensity": 0, "raman_active": false, "kinetic_energy": "H 87%", "motion": "bends C₁₂H₁₄N₄ groups"}, {"frequency_cm-1": 1260, "symmetry": "Au", "relative_intensity": 0, "raman_active": false, "kinetic_energy": "H 93%", "motion": "bends C₁₂H₁₄N₄ groups"}, {"frequency_cm-1": 1262, "symmetry": "Ag", "relative_intensity": null, "raman_active": true, "kinetic_energy": "H 93%", "motion": "bends C₁₂H₁₄N₄ groups"}, {"frequency_cm-1": 1295, "symmetry": "Au", "relative_intensity": 7, "raman_active": false, "kinetic_energy": "H 56%, C 40%", "motion": "bends C₁₂H₁₄N₄ groups"}, {"frequency_cm-1": 1298, "symmetry": "Ag", "relative_intensity": null, "raman_active": true, "kinetic_energy": "H 60%, C 36%", "motion": "bends C₁₂H₁₄N₄ groups"}, {"frequency_cm-1": 1311, "symmetry": "Ag", "relative_intensity": null, "raman_active": true, "kinetic_energy": "H 73%, C 26%", "motion": "bends C₁₂H₁₄N₄ groups"}, {"frequency_cm-1": 1328, "symmetry": "Au", "relative_intensity": 4, "raman_active": false, "kinetic_energy": "H 77%, C 17%", "motion": "bends C₁₂H₁₄N₄ groups"}, {"frequency_cm-1": 1332, "symmetry": "Ag", "relative_intensity": null, "raman_active": true, "kinetic_energy": "H 78%, C 17%", "motion": "bends C₁₂H₁₄N₄ groups"}, {"frequency_cm-1": 1356, "symmetry": "Au", "relative_intensity": 2, "raman_active": false, "kinetic_energy": "C 72%, H 27%", "motion": "stretches C–C antisymmetrically"}, {"frequency_cm-1": 1377, "symmetry": "Au", "relative_intensity": 5, "raman_active": false, "kinetic_energy": "C 73%, H 25%", "motion": "stretches C–C antisymmetrically"}, {"frequency_cm-1": 1379, "symmetry": "Ag", "relative_intensity": null, "raman_active": true, "kinetic_energy": "C 61%, H 38%"}, {"frequency_cm-1": 1426, "symmetry": "Au", "relative_intensity": 0, "raman_active": false, "kinetic_energy": "C 73%, H 25%", "motion": "stretches C–C"}, {"frequency_cm-1": 1482, "symmetry": "Au", "relative_intensity": 0, "raman_active": false, "kinetic_energy": "H 88%", "motion": "bends C₁₂H₁₄N₄ groups"}, {"frequency_cm-1": 1485, "symmetry": "Ag", "relative_intensity": null, "raman_active": true, "kinetic_energy": "H 86%", "motion": "bends C₁₂H₁₄N₄ groups"}, {"frequency_cm-1": 1499, "symmetry": "Au", "relative_intensity": 5, "raman_active": false, "kinetic_energy": "H 71%, C 20%", "motion": "bends C₁₂H₁₄N₄ groups"}, {"frequency_cm-1": 1513, "symmetry": "Ag", "relative_intensity": null, "raman_active": true, "kinetic_energy": "H 64%, C 20%, N 17%", "motion": "bends C₁₂H₁₄N₄ groups"}, {"frequency_cm-1": 1519, "symmetry": "Au", "relative_intensity": 4, "raman_active": false, "kinetic_energy": "H 69%, C 25%", "motion": "bends C₁₂H₁₄N₄ groups"}, {"frequency_cm-1": 1539, "symmetry": "Ag", "relative_intensity": null, "raman_active": true, "kinetic_energy": "H 77%, C 15%", "motion": "bends C₁₂H₁₄N₄ groups"}, {"frequency_cm-1": 1552, "symmetry": "Au", "relative_intensity": 12, "raman_active": false, "kinetic_energy": "C 54%, H 34%"}, {"frequency_cm-1": 1586, "symmetry": "Ag", "relative_intensity": null, "raman_active": true, "kinetic_energy": "C 75%", "motion": "stretches C–C"}, {"frequency_cm-1": 1620, "symmetry": "Au", "relative_intensity": 14, "raman_active": false, "kinetic_energy": "C 61%, N 25%", "motion": "stretches C–N"}, {"frequency_cm-1": 1628, "symmetry": "Ag", "relative_intensity": null, "raman_active": true, "kinetic_energy": "C 72%, N 18%"}, {"frequency_cm-1": 1646, "symmetry": "Ag", "relative_intensity": null, "raman_active": true, "kinetic_energy": "C 92%", "motion": "stretches C–C antisymmetrically"}, {"frequency_cm-1": 2993, "symmetry": "Au", "relative_intensity": 6, "raman_active": false, "kinetic_energy": "H 95%", "motion": "stretches C–H symmetrically"}, {"frequency_cm-1": 2994, "symmetry": "Ag", "relative_intensity": null, "raman_active": true, "kinetic_energy": "H 95%", "motion": "stretches C–H symmetrically"}, {"frequency_cm-1": 3019, "symmetry": "Au", "relative_intensity": 3, "raman_active": false, "kinetic_energy": "H 94%", "motion": "stretches C–H"}, {"frequency_cm-1": 3022, "symmetry": "Ag", "relative_intensity": null, "raman_active": true, "kinetic_energy": "H 92%", "motion": "stretches C–H"}, {"frequency_cm-1": 3022, "symmetry": "Au", "relative_intensity": 2, "raman_active": false, "kinetic_energy": "H 91%", "motion": "stretches C–H antisymmetrically"}, {"frequency_cm-1": 3027, "symmetry": "Ag", "relative_intensity": null, "raman_active": true, "kinetic_energy": "H 93%", "motion": "stretches C–H"}, {"frequency_cm-1": 3061, "symmetry": "Ag", "relative_intensity": null, "raman_active": true, "kinetic_energy": "H 90%", "motion": "stretches C–H antisymmetrically"}, {"frequency_cm-1": 3064, "symmetry": "Au", "relative_intensity": 2, "raman_active": false, "kinetic_energy": "H 90%", "motion": "stretches C–H antisymmetrically"}, {"frequency_cm-1": 3176, "symmetry": "Au", "relative_intensity": 0, "raman_active": false, "kinetic_energy": "H 92%", "motion": "stretches C–H"}, {"frequency_cm-1": 3177, "symmetry": "Ag", "relative_intensity": null, "raman_active": true, "kinetic_energy": "H 92%", "motion": "stretches C–H"}, {"frequency_cm-1": 3212, "symmetry": "Au", "relative_intensity": 0, "raman_active": false, "kinetic_energy": "H 92%", "motion": "stretches C–H"}, {"frequency_cm-1": 3219, "symmetry": "Ag", "relative_intensity": null, "raman_active": true, "kinetic_energy": "H 92%", "motion": "stretches C–H"}, {"frequency_cm-1": 3220, "symmetry": "Au", "relative_intensity": 100, "raman_active": false, "kinetic_energy": "H 92%", "motion": "stretches N–H"}, {"frequency_cm-1": 3221, "symmetry": "Ag", "relative_intensity": null, "raman_active": true, "kinetic_energy": "H 92%", "motion": "stretches N–H"}]}, "structure": {"cell": {"a": 4.797, "b": 5.087, "c": 10.033, "alpha": 105.15, "beta": 93.02, "gamma": 93.26}, "sites": [["C", "2i", 0.0292, 0.3601, 0.1009], ["C", "2i", 0.1778, 0.7276, 0.0054], ["C", "2i", 0.2093, 0.5899, 0.108], ["C", "2i", 0.2409, 0.0542, 0.6313], ["C", "2i", 0.259, 0.34, 0.6035], ["C", "2i", 0.4281, 0.6873, 0.2211], ["H", "2i", 0.0485, 0.249, 0.1791], ["H", "2i", 0.0314, -0.0034, 0.6575], ["H", "2i", 0.0696, 0.4466, 0.6299], ["H", "2i", 0.2908, 0.8945, 0.5407], ["H", "2i", 0.2947, 0.3329, 0.496], ["H", "2i", 0.3172, 0.9041, 0.0089], ["H", "2i", 0.4929, 0.3144, 0.2647], ["N", "2i", 0.4457, 0.07, 0.748], ["N", "2i", 0.5003, 0.5228, 0.3036]], "relaxed_in": "r²SCAN+rVV10", "starting_structure": "a measured one from the Crystallography Open Database"}, "ground_state": {"method": "r²SCAN+rVV10", "program": "dft", "energy_above_hull_meV_per_atom": 167, "magnetic_order": "none"}, "notes_on_the_results": {"notes": ["The Born charges, as means over directions and each element's atoms, are 0.27 for C, 0.11 for H and −1.20 for N. A line's dipole needn't follow from the mean Born charges, since their principal values run from −0.29 to 1.93 for C, from −0.26 to 1.38 for H and from −2.02 to −0.61 for N."]}, "run_times": {"this_property": ["r²SCAN+rVV10 finite-difference Γ-point phonons with their ground state (30 atoms, 72 k-points): 8.0 min on 16 vCPUs (Intel Xeon).", "r²SCAN DFPT permittivity and Born charges with their ground state (30 atoms, 72 k-points, further k-points of its own for the field's response): 18 s on 16 vCPUs (Intel Xeon).", "Together these used 2.2 vCPU-hours."]}}